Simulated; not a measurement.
{"formula": "NiNb2O6", "space_group": "P4_2/mnm", "property": "surface energy and band edges", "of": {"face": "(0 0 1)", "termination": "half a plane of NiO2, with NbO2 at 1.57 Å beneath it as cut"}, "method": {"name": "r²SCAN+U (U = 2.4 eV on Ni) on a slab, with HSE06 for the band edges that are marked so", "program": "dft", "known_error": "Magnets with a gap are untested, and on ten faces of other crystals ionisation energies were on average 0.8 eV too low in r²SCAN and 0.4 eV off in HSE06, and up to 1.7 and 1.1 too low. No slab in those tests had a U."}, "notes": ["The slab was started in the crystal's magnetic order, and no other was tried at the face.", "The moments are sizes, for each element's outermost atoms, however deep those lie. Each is within a sphere whose radius is about 0.4 of its atom's shortest bond, so a change in that bond at the face changes the value by that alone.", "The cut leaves half of one plane on each side, and a face that ends in a whole plane can have very different values.", "The cut breaks 8.9 Nb–O (1.99 Å) and 8.9 Ni–O (2.08 Å) bonds per nm², for the two new faces together.", "With a U, the d or f electrons at a face may have several states, and no other was sought.", "The slab is bare and stoichiometric. A learned potential (PET-OMat) chose its cut and starting positions, from which r²SCAN+U relaxed it, with its middle held. A reconstruction may have been missed.", "The remaining notes are on the crystal's structure and ground state.", "In our tests on oxides of divalent Mn or Ni, the gap in r²SCAN with a U was mostly too narrow, by up to 1.8 eV.", "r²SCAN+U can choose the wrong magnetic order, or give one to a crystal that really has none."], "caution": "Some of these results are doubtful; see the notes after them.", "structure": {"cell": {"a": 4.733, "c": 9.098}, "sites": [["Ni", "2a", 0, 0, 0], ["Nb", "4e", 0, 0, 0.3315], ["O", "4f", 0.3097, 0.3097, 0], ["O", "8j", 0.2976, 0.2976, 0.3262]], "relaxed_in": "r²SCAN+U (U = 2.4 eV on Ni)", "starting_structure": "a calculated one from the Materials Project", "slab": {"atoms": 108, "thickness_A": 27.3, "surface_cell": {"a": 4.73, "b": 9.47, "gamma": 90.0}}}, "values": {"surface_energy_J_per_m2": 1.25, "ionisation_energy_eV": 6.37, "electron_affinity_eV": 3.74, "ionisation_energy_hse06_eV": 7.04, "electron_affinity_hse06_eV": 3.45, "gap_at_face_eV": 2.63, "tensile_surface_stress_averaged_over_directions_N_per_m": 0.0, "outer_atoms_move_out_from_slab_middle_A": {"Ni": -0.22, "O": -0.13}, "moment_within_spheres_of_topmost_atoms_μB": {"Ni": 1.62}, "their_moment_within_spheres_in_the_crystal_μB": {"Ni": 1.7}}, "ground_state": {"method": "r²SCAN+U", "program": "dft", "energy_above_hull_meV_per_atom": 30, "magnetic_order": "antiferromagnetic"}, "notes_on_the_results": {"notes": ["The surface energy isn't converged with thickness, or else the two slabs' spins or orbitals are in different states: a thinner slab gives 1.4 J/m².", "Relaxed in a learned potential, the crystal itself gains a little by distorting, which may have lowered this surface energy by up to 0.10 J/m².", "The remaining notes are on the crystal's structure and ground state.", "The crystal lies 30 meV per atom above another structure of this formula, a measured one (COD 2002316) in space group Pbcn."]}, "run_times": {"this_property": ["The learned potential PET-OMat, first guess at the structure, which DFT may not use (36 atoms): 9 s on 4 vCPUs (Intel Xeon).", "The learned potential PET-OMat, screening and relaxations of candidate slabs, 4 runs: from 93 s (at most 96 atoms, 1 face) to 10 min (at most 200 atoms, 9 faces) on 16 vCPUs, summing to 17 min.", "r²SCAN+U relaxation in a fixed cell, 2 runs (spin-polarised, cell with vacuum): 7 s (72 atoms, 8 k-points, 7 steps) and 10 s (144 atoms, 4 k-points, 5 steps) on one H100 GPU.", "r²SCAN+U single point, 3 runs (spin-polarised): from 46 s (36 atoms, 48 k-points) to 3.5 min (72 atoms, 15 k-points, cell with vacuum) on 4 vCPUs, summing to 5.3 min.", "r²SCAN+U single point (144 atoms, 6 k-points, spin-polarised, cell with vacuum): 8 s on one H100 GPU.", "r²SCAN+U relaxation in a fixed cell, 4 runs (spin-polarised, cell with vacuum): from 89 s (72 atoms, 8 k-points, 5 steps) to 8.1 min (216 atoms, 4 k-points, 8 steps) on 16 vCPUs (AMD EPYC), summing to 18 min.", "r²SCAN+U single point, 8 runs (spin-polarised): from 20 s (36 atoms, 45 k-points) to 7.0 min (216 atoms, 6 k-points, cell with vacuum) on 16 vCPUs (AMD EPYC), summing to 18 min.", "r²SCAN+U single point with band energies, 4 runs (spin-polarised): from 24 s (36 atoms, 45 k-points, bands at 1 k-point) to 17 min (216 atoms, 6 k-points, bands at 12 k-points, cell with vacuum) on 16 vCPUs (AMD EPYC), summing to 30 min.", "HSE06 single point with band energies (36 atoms, 45 k-points, bands at 4 k-points, spin-polarised): 98 s on 32 vCPUs (AMD EPYC).", "HSE06 single point, 3 runs (spin-polarised, cell with vacuum): from 4.7 min (72 atoms, 6 k-points) to 8.8 min (144 atoms, 2 k-points) on 16 vCPUs (AMD EPYC), summing to 19 min.", "Together these used 28 vCPU-hours and 25 s of an H100.", "These runs were for 3 cuts of its faces together."]}}